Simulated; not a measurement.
{"formula": "ZnSiAsP", "space_group": "I2_12_12_1", "property": "dielectric response", "method": {"name": "r²SCAN perturbation theory, at 0 K", "program": "dft", "known_error": "In our tests against measurements, in r²SCAN, electronic permittivities of main-group and closed-shell compounds were typically 4% too high (65 crystals), and static ones under 20 were 4% off (85, mostly measured at room temperature)."}, "notes": ["In our tests on crystals that have gaps under 1.5 eV and no Pb or Bi, the electronic permittivity was up to 40% off.", "The indices and the reflectance, at normal incidence, hold well below the gap and above the vibrations, and the polarisability is by Clausius and Mossotti's relation. A single permittivity is a mean over directions, and the single index and the reflectance follow from the mean electronic permittivity. The principal indices are listed lowest first, and the birefringence is their spread.", "Tensors have x along a and y in the plane of a and b, and a Born tensor is that of the atom at its site's listed position, with a row for each direction of the field.", "The listed frequencies are harmonic, at Γ and transverse, with each degenerate set given once. Stability away from Γ wasn't calculated.", "The static permittivity is for a cell that keeps its shape, so it leaves out any part from a piezoelectric strain.", "The remaining notes are on the crystal's structure and ground state.", "The gap in r²SCAN is typically 20 to 30% too narrow, by our tests."], "caution": "Some of these results are doubtful; see the notes after them.", "values": {"static_permittivity": 11.9, "electronic_permittivity": 10.2, "ionic_permittivity": 1.71, "refractive_index": 3.19, "principal_refractive_indices": [3.181, 3.183, 3.209], "birefringence": 0.028, "reflectance_below_the_gap": 0.273, "electronic_polarisability_Å3_per_formula_unit": 14.5, "static_permittivity_tensor": [[11.9, 0, 0], [0, 11.9, 0], [0, 0, 11.9]], "electronic_permittivity_tensor": [[10.1, 0, 0], [0, 10.1, 0], [0, 0, 10.3]], "born_charges_e": [{"site": "Zn", "mean": 1.72, "tensor": [[1.82, -0.09, 0], [0.02, 1.8, 0], [0, 0, 1.53]]}, {"site": "Si", "mean": 2.03, "tensor": [[1.93, 0.23, 0], [-0.05, 1.97, 0], [0, 0, 2.19]]}, {"site": "As", "mean": -1.72, "tensor": [[-1.62, 0, 0], [0, -1.74, -0.1], [0, -0.01, -1.79]]}, {"site": "P", "mean": -2.03, "tensor": [[-2.13, 0, -0.19], [0, -2.03, 0], [-0.1, 0, -1.93]]}], "infrared_active_frequencies_cm-1": [93, 97, 128, 143, 180, 219, 229, 239, 245, 292, 312, 327, 399, 400, 446, 450, 464], "permittivity_that_each_adds": [0.01, 0.0, 0.01, 0.06, 0.13, 0.07, 0.08, 0.17, 0.03, 0.02, 0.1, 0.17, 0.05, 0.06, 0.25, 0.26, 0.22], "other_optical_frequencies_cm-1": [122, 227, 327, 429], "highest_polar_longitudinal_frequency_cm-1": 480}, "structure": {"cell": {"a": 5.471, "b": 5.509, "c": 10.694}, "sites": [["Zn", "4c", 0, 0.25, 0.1175], ["Si", "4c", 0, 0.25, 0.6213], ["As", "4a", 0.26, 0, 0.25], ["P", "4b", 0.25, 0.5197, 0]], "relaxed_in": "r²SCAN", "starting_structure": "a calculated one from the Materials Project"}, "ground_state": {"method": "r²SCAN", "program": "dft", "energy_above_hull_meV_per_atom": 8, "magnetic_order": "none"}, "notes_on_the_results": {"notes": ["The k-mesh may be coarse for the vibrations. It wasn't refined further, since a small error in their forces would change the static permittivity by under 4%.", "The least direct gap is only 1.48 eV in r²SCAN, whose gaps are usually too narrow, so the electronic permittivity and the figures that follow from it may be too large. In our tests r²SCAN's ε∞ was 7% above measurement in GaAs, but 29% in Cu₂O, whose band edge has d states.", "Of the 1.71 that the ions add to the mean permittivity, 0.26 comes from the vibration at 450 cm⁻¹ (kinetic energy 62% Si and 36% P), 0.25 from that at 446 cm⁻¹ (49% P and 47% Si) and 0.22 from that at 464 cm⁻¹ (53% Si and 46% P). The lowest vibration that adds 0.1 or more is at 180 cm⁻¹ (40% Zn, 30% P and 29% Si), and adds 0.13. The polar vibrations' mean frequency, weighted by what each adds and taken over inverse squares, is 302 cm⁻¹. That leaves out those under 180 cm⁻¹, which together add only 0.08.", "The lowest optical vibration's kinetic energy is 61% Zn, 21% As and 12% P, and the highest one's 53% Si and 46% P."]}, "run_times": {"this_property": ["r²SCAN DFPT Γ-point phonons, permittivity and Born charges with their ground state (8 atoms, 128 k-points, 432-point k-mesh for the density and further k-points of its own for the field's response): 43 s on 16 vCPUs (AMD EPYC)."]}}